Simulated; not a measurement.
{"formula": "C12H14O3", "space_group": "P-1", "property": "band gap", "method": {"name": "HSE06, without phonons or spin–orbit coupling, but for the values that name the coupling", "program": "dft", "known_error": "In our tests on crystals of molecules or rare-gas atoms, HSE06's gap was 2 to 4.6 eV narrower than our G₀W₀'s and 3.8 narrower than one measured band gap, though 0.3 above one edge of absorption."}, "notes": ["HSE06's band edges were sought on its k-mesh, at points where the ground state's bands lie at or near their edges, and where its own levels pointed to a narrower gap. So a place that symmetry doesn't fix is usually taken from those bands, and is only rough.", "Coordinates of k are in the reciprocal axes of the conventional cell."], "values": {"band_gap_eV": 5.22, "gap_type": "indirect", "valence_top_at": "Γ", "conduction_bottom_at": "zone-boundary point k = (0.5, 0.5, 0)", "least_direct_gap_eV": 5.3, "least_direct_gap_at": "near k = (0.24, 0.28, −0.11)", "band_gap_with_spin_orbit_eV": 5.22}, "structure": {"cell": {"a": 7.099, "b": 7.879, "c": 9.965, "alpha": 72.72, "beta": 71.52, "gamma": 80.31}, "sites": [["C", "2i", 0.0136, 0.0987, 0.3333], ["C", "2i", 0.0199, 0.9435, 0.2694], ["C", "2i", 0.0258, 0.5767, 0.1498], ["C", "2i", 0.1786, 0.9628, 0.757], ["C", "2i", 0.1967, 0.9418, 0.1359], ["C", "2i", 0.2197, 0.4997, 0.0602], ["C", "2i", 0.2212, 0.6121, 0.1543], ["C", "2i", 0.2806, 0.5799, 0.4185], ["C", "2i", 0.3199, 0.6173, 0.2579], ["C", "2i", 0.3271, 0.778, 0.128], ["C", "2i", 0.3635, 0.0594, 0.682], ["C", "2i", 0.4693, 0.5013, 0.3256], ["H", "2i", 0.0047, 0.8166, 0.3526], ["H", "2i", 0.0598, 0.5157, 0.7548], ["H", "2i", 0.0598, 0.3184, 0.91], ["H", "2i", 0.1646, 0.8946, 0.8717], ["H", "2i", 0.1665, 0.4906, 0.4879], ["H", "2i", 0.2612, 0.5558, 0.9424], ["H", "2i", 0.2592, 0.358, 0.096], ["H", "2i", 0.2962, 0.6843, 0.4639], ["H", "2i", 0.369, 0.1304, 0.5687], ["H", "2i", 0.3644, 0.1543, 0.7423], ["H", "2i", 0.3918, 0.4469, 0.6888], ["H", "2i", 0.4658, 0.7968, 0.0408], ["H", "2i", 0.4968, 0.967, 0.683], ["H", "2i", 0.4798, 0.3604, 0.332], ["O", "2i", 0.1212, 0.1534, 0.3798], ["O", "2i", 0.1657, 0.8261, 0.6832], ["O", "2i", 0.2243, 0.0777, 0.0351]], "relaxed_in": "r²SCAN+rVV10", "starting_structure": "a measured one from the Crystallography Open Database"}, "ground_state": {"method": "r²SCAN+rVV10", "program": "dft", "energy_above_hull_meV_per_atom": 288, "band_gap_eV": 3.93, "magnetic_order": "none"}, "notes_on_the_results": {"notes": ["Spin–orbit coupling doesn't change the gap in r²SCAN on this structure, and so is taken not to change HSE06's.", "The remaining notes are on the crystal's structure and ground state.", "Its volume ends 5% smaller than in the measured structure from which it began. The calculation leaves out thermal and zero-point expansion."]}, "run_times": {"this_property": ["HSE06 single point with band energies (58 atoms, 12 k-points, bands at 7 k-points): 25 s on 16 vCPUs (AMD EPYC).", "r²SCAN single point, 2 runs (58 atoms): 8 s (24 k-points) and 19 s (96 k-points) on 16 vCPUs (AMD EPYC).", "r²SCAN single point with band energies, 3 runs (58 atoms, 24 k-points): from 8 s (bands at 15 k-points) to 29 s (bands at 107 k-points) on 16 vCPUs (AMD EPYC), summing to 52 s.", "r²SCAN+SOC single point with band energies (58 atoms, 24 k-points, with a search for the band edges over many further k-points): 22 s on 16 vCPUs (AMD EPYC).", "Together these used 34 vCPU-minutes.", "Of these, the runs added for a study of the band edges with spin–orbit coupling (methods run: r²SCAN, r²SCAN+SOC) used 27 vCPU-minutes.", "A calculation may also rest on runs that weren't added for it."]}}